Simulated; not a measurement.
{"formula": "LuFeB4", "space_group": "Pbam", "property": "Bader charges", "method": {"name": "r²SCAN, with Bader's analysis of the density", "program": "our DFT code", "known_error": "In our tests on over 100 crystals, our DFT code's and VASP's mean charges of an element differed by 0.01 e in the median, and by about 0.3 e at most, in perchlorates, where our DFT code's match a calculation with all the electrons."}, "notes": ["Sites are numbered by element in the order of the structure's list, and are given only where an element's atoms differ by 0.05 e or more.", "A Bader charge is not an oxidation state: in a salt it's usually smaller, and in an alloy it also counts how the atoms share the space.", "Our own script averages the atoms' charges, and gives any maximum of the density on a bond between two like atoms of a non-metal or metalloid to those atoms.", "Electrons between the atoms, as in an electride, count as an atom's unless the density has a maximum there.", "The remaining notes are on the crystal's structure and ground state.", "r²SCAN can give a metal moments that are too large, or that the real one lacks, and can choose the wrong order."], "caution": "The crystal's structure or ground state is in some doubt; see the notes after the results.", "structure": {"cell": {"a": 5.825, "b": 11.262, "c": 3.338}, "sites": [["Lu", "4g", 0.1274, 0.1498, 0], ["Fe", "4g", 0.1293, 0.4143, 0], ["B", "4h", 0.0227, 0.6924, 0.5], ["B", "4h", 0.1133, 0.5473, 0.5], ["B", "4h", 0.1373, 0.9682, 0.5], ["B", "4h", 0.2162, 0.8155, 0.5]], "relaxed_in": "r²SCAN", "starting_structure": "a calculated one from the Materials Project"}, "values": {"mean_charges_e": {"Lu": 1.76, "Fe": 0.47, "B": -0.56}, "charges_of_unlike_sites_e": {"B1": -0.56, "B2": -0.59, "B3": -0.52, "B4": -0.55}, "mean_basin_volumes_Å3": {"Lu": 11.7, "Fe": 9.5, "B": 8.4}}, "ground_state": {"method": "r²SCAN", "program": "our DFT code", "energy_above_hull_meV_per_atom": 0, "magnetic_order": "antiferromagnetic", "kind_of_order_is_decided_in_this_method": false}, "notes_on_the_results": {"notes": ["The remaining notes are on the crystal's structure and ground state.", "The magnetic order is undecided, since the lowest states are too close to rank with confidence."]}, "run_times": {"this_property": ["Our DFT code, r²SCAN single point with Bader charges (24 atoms, 396 k-points, spin-polarised): 94 s on 16 vCPUs (AMD EPYC)."]}}